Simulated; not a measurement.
{"series": "Loss of a proton from M(III) with 2 × phosphate, at a net charge of +1", "what_changes": "the element M", "about": "These values are gathered from the members' own records, and the series may have further members that aren't given here. A pair of members is compared in the methods that have both. The methods disagree on it if two put it in opposite orders, each by more than any stated margin, and it's otherwise too close to tell if one is within that margin. Signs are counted likewise. A percentage is null where the mean size is within the margin. Agreement between methods doesn't show that they're right.", "quantities": [{"quantity": "pKa, with 12 outer waters", "methods_and_checks": ["Single points in def2-TZVPD and SMD water, with any CCSD(T) in a local approximation (DLPNO) and near its basis limit, on B3LYP-D4's structures and vibrations of the lowest forms that a learned potential proposed, at 25 °C. Any CCSD(T) has ωB97M-V's outer waters. All methods share their arrangements, which scatter by about 6 kJ/mol a solute, so small differences between members may be chance. Against 183 pKa values of complexes and oxoacids that were measured, or follow from measured constants, ωB97M-V's values with 12 outer waters were 1.6 powers of ten off on average (26% of their mean size), with a mean error of −0.3. The other methods' average misses were: PBE0-D3(BJ) 2.2, r²SCAN-D4 2.6, CCSD(T) 2.1 (on 81). Between like-charged cases that differ only in the ion or the ligand, the 1548 changes were off by 55% of their measured mean size, and 90% of the 1221 of a power of ten or more had the right sign. Within one oxidation state, the 563 changes were off by 80% of their measured mean size, and 85% of the 362 of a power of ten or more had the right sign. The check of ωB97M-V, whose marks were 2 powers of ten, 50% and 85%, was missed. "], "members": [{"member": "Ru", "note": "[Ru(H₂PO₄)₂(H₂O)₄]⁺ ⇌ [Ru(H₂PO₄)₂(OH)(H₂O)₃] + H⁺.", "ωB97M-V": 6.1, "PBE0-D3(BJ)": 4.8, "r²SCAN-D4": 4.7}, {"member": "Ce", "note": "[Ce(H₂PO₄)₂(H₂O)₆]⁺ ⇌ [Ce(HPO₄)(H₂PO₄)(H₂O)₄] + 2 H₂O + H⁺.", "ωB97M-V": 10.5, "PBE0-D3(BJ)": 7.1, "r²SCAN-D4": 8.3}], "agreement": {"margin": 0.5, "all methods": {"on_each_member's_sign": {"agree": 2, "disagree": 0}, "on_each_pair's_order": {"agree": 1, "disagree": 0}}, "PBE0-D3(BJ) against ωB97M-V": {"on_each_member's_sign": {"agree": 2, "disagree": 0}, "on_each_pair's_order": {"agree": 1, "disagree": 0}, "mean_difference": -2.35, "mean_absolute_difference_as_percent_of_the_mean_size": 28.3, "mean_absolute_difference_in_changes_between_members_as_percent_of_their_mean_size": 47.7}, "r²SCAN-D4 against ωB97M-V": {"on_each_member's_sign": {"agree": 2, "disagree": 0}, "on_each_pair's_order": {"agree": 1, "disagree": 0}, "mean_difference": -1.8, "mean_absolute_difference_as_percent_of_the_mean_size": 21.7, "mean_absolute_difference_in_changes_between_members_as_percent_of_their_mean_size": 18.2}}}, {"quantity": "pKa, with no outer waters", "methods_and_checks": ["Single points in def2-TZVPD and SMD water, with any CCSD(T) in a local approximation (DLPNO) and near its basis limit, on B3LYP-D4's structures and vibrations of the lowest forms that a learned potential proposed, at 25 °C. Each species' form was chosen by ωB97M-V, allowing for outer waters, and so needn't be its lowest without them, or in another method. Against 184 pKa values of complexes and oxoacids that were measured, or follow from measured constants, ωB97M-V's values with no outer waters were 3.7 powers of ten off on average (61% of their mean size), with a mean error of −1.6. The other methods' average misses were: PBE0-D3(BJ) 3.7, r²SCAN-D4 3.6, LC-ωPBE-D3(BJ) 3.8, CCSD(T) 4.3 (on 98). Between like-charged cases that differ only in the ion or the ligand, the 1583 changes were off by 91% of their measured mean size, and 87% of the 1256 of a power of ten or more had the right sign. Within one oxidation state, the 564 changes were off by 118% of their measured mean size, and 85% of the 363 of a power of ten or more had the right sign. The check of ωB97M-V, whose marks were 2 powers of ten, 50% and 85%, was missed. "], "members": [{"member": "Ru", "note": "[Ru(H₂PO₄)₂(H₂O)₄]⁺ ⇌ [Ru(H₂PO₄)₂(OH)(H₂O)₃] + H⁺.", "ωB97M-V": -0.5, "PBE0-D3(BJ)": 1.9, "r²SCAN-D4": 0.2, "LC-ωPBE-D3(BJ)": 2.4}, {"member": "Ce", "note": "[Ce(H₂PO₄)₂(H₂O)₆]⁺ ⇌ [Ce(HPO₄)(H₂PO₄)(H₂O)₄] + 2 H₂O + H⁺.", "ωB97M-V": 2.5, "PBE0-D3(BJ)": 4.1, "r²SCAN-D4": 3.7, "LC-ωPBE-D3(BJ)": 3.6}], "agreement": {"margin": 0.5, "all methods": {"on_each_member's_sign": {"agree": 1, "disagree": 0, "too_close_to_tell": 1}, "on_each_pair's_order": {"agree": 1, "disagree": 0}}, "PBE0-D3(BJ) against ωB97M-V": {"on_each_member's_sign": {"agree": 1, "disagree": 0, "too_close_to_tell": 1}, "on_each_pair's_order": {"agree": 1, "disagree": 0}, "mean_difference": 2.0, "mean_absolute_difference_as_percent_of_the_mean_size": 133.3, "mean_absolute_difference_in_changes_between_members_as_percent_of_their_mean_size": 26.7}, "r²SCAN-D4 against ωB97M-V": {"on_each_member's_sign": {"agree": 1, "disagree": 0, "too_close_to_tell": 1}, "on_each_pair's_order": {"agree": 1, "disagree": 0}, "mean_difference": 0.95, "mean_absolute_difference_as_percent_of_the_mean_size": 63.3, "mean_absolute_difference_in_changes_between_members_as_percent_of_their_mean_size": 16.7}, "LC-ωPBE-D3(BJ) against ωB97M-V": {"on_each_member's_sign": {"agree": 1, "disagree": 0, "too_close_to_tell": 1}, "on_each_pair's_order": {"agree": 1, "disagree": 0}, "mean_difference": 2.0, "mean_absolute_difference_as_percent_of_the_mean_size": 133.3, "mean_absolute_difference_in_changes_between_members_as_percent_of_their_mean_size": 60.0}}}]}